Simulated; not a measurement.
{"series": "on β-Si₃N₄(0001) with 6.0 NH₂ and 6.0 NH per nm²: MCl₅ binds at N–H and loses Cl as HCl", "what_changes": "the central atom M", "about": "These values are gathered from the members' own records, and the series may have further members that aren't given here. A pair of members is compared in the methods that have both. The methods disagree on it if two put it in opposite orders, each by more than any stated margin, and it's otherwise too close to tell if one is within that margin. Signs are counted likewise. A percentage is null where the mean size is within the margin. Agreement between methods doesn't show that they're right.", "quantities": [{"quantity": "the barrier from the lowest earlier minimum on the surface to the saddle, in eV", "methods_and_checks": [{"for": ["Mo", "W"], "about": "Plane-wave PAW DFT on slabs in the DFT code, with no zero-point terms. A learned potential proposed the structures, r²SCAN+rVV10 converged them, and any other method is a single point on those. This sort of step missed our check against measurements. Against 4 measured apparent activation energies, of silanes with silica's OH and of water with Al–CH₃, with zero-point terms added, r²SCAN+rVV10 was off by 0.27 eV on average (31% of their mean size), and too low in 2. On the same structures the error was 0.26 eV (30%) in HSE06-D3(BJ), 0.28 eV (33%) in rev-vdW-DF2, 0.48 eV (56%) in RPBE. Of 5 differences over 0.3 eV between those cases, r²SCAN+rVV10 had the right sign in 3, and was off by 0.45 eV (55%) on average. One reference was measured in supercritical CO₂, and one is our slope through two measured rates. No barrier of a metal precursor, or on a nitride, was checked. As a rough test of energies, one molecule's ligand exchanges in r²SCAN+rVV10 released this share of a whole cycle's measured heat, which includes the film's condensation: 72% for Al₂O₃. RPBE has no dispersion term, so can put a state that dispersion binds, as it does a large adsorbed molecule, far too high. The methods' agreement is therefore also counted without it. A value “on a cluster” is a hybrid's on the slab, corrected to the named method on a cluster that is cut from it, and so isn't independent of that hybrid's."}, {"for": ["Ta"], "about": "Plane-wave PAW DFT on slabs in the DFT code, with no zero-point terms. A learned potential proposed the structures, r²SCAN+rVV10 converged them, and any other method is a single point on those. This sort of step missed our check against measurements. Against 4 measured apparent activation energies, of silanes with silica's OH and of water with Al–CH₃, with zero-point terms added, r²SCAN+rVV10 was off by 0.27 eV on average (31% of their mean size), and too low in 2. On the same structures the error was 0.26 eV (30%) in HSE06-D3(BJ), 0.28 eV (33%) in rev-vdW-DF2, 0.48 eV (56%) in RPBE. Of 5 differences over 0.3 eV between those cases, r²SCAN+rVV10 had the right sign in 3, and was off by 0.45 eV (55%) on average. One reference was measured in supercritical CO₂, and one is our slope through two measured rates. No barrier of a metal precursor, or on a nitride, was checked. As a rough test of energies, one molecule's ligand exchanges in r²SCAN+rVV10 released this share of a whole cycle's measured heat, which includes the film's condensation: 72% for Al₂O₃. RPBE has no dispersion term, so can put a state that dispersion binds, as it does a large adsorbed molecule, far too high. The methods' agreement is therefore also counted without it."}], "members": [{"member": "Mo", "note": "Its own record lists a doubt.", "r²SCAN+rVV10": 0.42, "HSE06-D3(BJ)": 0.29, "rev-vdW-DF2": 0.48, "RPBE": 0.65, "ωB97M-V on a cluster": 0.39}, {"member": "Ta", "note": "No path was found."}, {"member": "W", "note": "Its own record lists a doubt.", "r²SCAN+rVV10": 0.53, "HSE06-D3(BJ)": 0.52, "rev-vdW-DF2": 0.53, "RPBE": 0.66, "ωB97M-V on a cluster": 0.57}], "agreement": {"margin": 0.03, "all methods but RPBE and ωB97M-V on a cluster": {"on_each_member's_sign": {"agree": 2, "disagree": 0}, "on_each_pair's_order": {"agree": 1, "disagree": 0}}, "all methods": {"on_each_member's_sign": {"agree": 2, "disagree": 0}, "on_each_pair's_order": {"agree": 0, "disagree": 0, "too_close_to_tell": 1}}, "HSE06-D3(BJ) against r²SCAN+rVV10": {"on_each_member's_sign": {"agree": 2, "disagree": 0}, "on_each_pair's_order": {"agree": 1, "disagree": 0}, "mean_difference": -0.07, "mean_absolute_difference_as_percent_of_the_mean_size": 14.7, "mean_absolute_difference_in_changes_between_members_as_percent_of_their_mean_size": 109.1}, "rev-vdW-DF2 against r²SCAN+rVV10": {"on_each_member's_sign": {"agree": 2, "disagree": 0}, "on_each_pair's_order": {"agree": 1, "disagree": 0}, "mean_difference": 0.03, "mean_absolute_difference_as_percent_of_the_mean_size": 6.3, "mean_absolute_difference_in_changes_between_members_as_percent_of_their_mean_size": 54.5}, "RPBE against r²SCAN+rVV10": {"on_each_member's_sign": {"agree": 2, "disagree": 0}, "on_each_pair's_order": {"agree": 0, "disagree": 0, "too_close_to_tell": 1}, "mean_difference": 0.18, "mean_absolute_difference_as_percent_of_the_mean_size": 37.9, "mean_absolute_difference_in_changes_between_members_as_percent_of_their_mean_size": 90.9}, "ωB97M-V on a cluster against r²SCAN+rVV10": {"on_each_member's_sign": {"agree": 2, "disagree": 0}, "on_each_pair's_order": {"agree": 1, "disagree": 0}, "mean_difference": 0.005, "mean_absolute_difference_as_percent_of_the_mean_size": 7.4, "mean_absolute_difference_in_changes_between_members_as_percent_of_their_mean_size": 63.6}}}, {"quantity": "the largest rise on the whole way from the reactants to the products, any desorption included, in eV", "methods_and_checks": [{"for": ["Mo", "W"], "about": "Plane-wave PAW DFT on slabs in the DFT code, with no zero-point terms. A learned potential proposed the structures, r²SCAN+rVV10 converged them, and any other method is a single point on those. This sort of step missed our check against measurements. Against 4 measured apparent activation energies, of silanes with silica's OH and of water with Al–CH₃, with zero-point terms added, r²SCAN+rVV10 was off by 0.27 eV on average (31% of their mean size), and too low in 2. On the same structures the error was 0.26 eV (30%) in HSE06-D3(BJ), 0.28 eV (33%) in rev-vdW-DF2, 0.48 eV (56%) in RPBE. Of 5 differences over 0.3 eV between those cases, r²SCAN+rVV10 had the right sign in 3, and was off by 0.45 eV (55%) on average. One reference was measured in supercritical CO₂, and one is our slope through two measured rates. No barrier of a metal precursor, or on a nitride, was checked. As a rough test of energies, one molecule's ligand exchanges in r²SCAN+rVV10 released this share of a whole cycle's measured heat, which includes the film's condensation: 72% for Al₂O₃. RPBE has no dispersion term, so can put a state that dispersion binds, as it does a large adsorbed molecule, far too high. The methods' agreement is therefore also counted without it. A value “on a cluster” is a hybrid's on the slab, corrected to the named method on a cluster that is cut from it, and so isn't independent of that hybrid's."}, {"for": ["Ta"], "about": "Plane-wave PAW DFT on slabs in the DFT code, with no zero-point terms. A learned potential proposed the structures, r²SCAN+rVV10 converged them, and any other method is a single point on those. This sort of step missed our check against measurements. Against 4 measured apparent activation energies, of silanes with silica's OH and of water with Al–CH₃, with zero-point terms added, r²SCAN+rVV10 was off by 0.27 eV on average (31% of their mean size), and too low in 2. On the same structures the error was 0.26 eV (30%) in HSE06-D3(BJ), 0.28 eV (33%) in rev-vdW-DF2, 0.48 eV (56%) in RPBE. Of 5 differences over 0.3 eV between those cases, r²SCAN+rVV10 had the right sign in 3, and was off by 0.45 eV (55%) on average. One reference was measured in supercritical CO₂, and one is our slope through two measured rates. No barrier of a metal precursor, or on a nitride, was checked. As a rough test of energies, one molecule's ligand exchanges in r²SCAN+rVV10 released this share of a whole cycle's measured heat, which includes the film's condensation: 72% for Al₂O₃. RPBE has no dispersion term, so can put a state that dispersion binds, as it does a large adsorbed molecule, far too high. The methods' agreement is therefore also counted without it."}], "members": [{"member": "Mo", "note": "Its own record lists a doubt.", "r²SCAN+rVV10": 0.42, "HSE06-D3(BJ)": 0.29, "rev-vdW-DF2": 0.48, "RPBE": 0.65, "ωB97M-V on a cluster": 0.39}, {"member": "Ta", "note": "No path was found."}, {"member": "W", "note": "Its own record lists a doubt.", "r²SCAN+rVV10": 0.53, "HSE06-D3(BJ)": 0.52, "rev-vdW-DF2": 0.53, "RPBE": 0.66, "ωB97M-V on a cluster": 0.57}], "agreement": {"margin": 0.03, "all methods but RPBE and ωB97M-V on a cluster": {"on_each_member's_sign": {"agree": 2, "disagree": 0}, "on_each_pair's_order": {"agree": 1, "disagree": 0}}, "all methods": {"on_each_member's_sign": {"agree": 2, "disagree": 0}, "on_each_pair's_order": {"agree": 0, "disagree": 0, "too_close_to_tell": 1}}, "HSE06-D3(BJ) against r²SCAN+rVV10": {"on_each_member's_sign": {"agree": 2, "disagree": 0}, "on_each_pair's_order": {"agree": 1, "disagree": 0}, "mean_difference": -0.07, "mean_absolute_difference_as_percent_of_the_mean_size": 14.7, "mean_absolute_difference_in_changes_between_members_as_percent_of_their_mean_size": 109.1}, "rev-vdW-DF2 against r²SCAN+rVV10": {"on_each_member's_sign": {"agree": 2, "disagree": 0}, "on_each_pair's_order": {"agree": 1, "disagree": 0}, "mean_difference": 0.03, "mean_absolute_difference_as_percent_of_the_mean_size": 6.3, "mean_absolute_difference_in_changes_between_members_as_percent_of_their_mean_size": 54.5}, "RPBE against r²SCAN+rVV10": {"on_each_member's_sign": {"agree": 2, "disagree": 0}, "on_each_pair's_order": {"agree": 0, "disagree": 0, "too_close_to_tell": 1}, "mean_difference": 0.18, "mean_absolute_difference_as_percent_of_the_mean_size": 37.9, "mean_absolute_difference_in_changes_between_members_as_percent_of_their_mean_size": 90.9}, "ωB97M-V on a cluster against r²SCAN+rVV10": {"on_each_member's_sign": {"agree": 2, "disagree": 0}, "on_each_pair's_order": {"agree": 1, "disagree": 0}, "mean_difference": 0.005, "mean_absolute_difference_as_percent_of_the_mean_size": 7.4, "mean_absolute_difference_in_changes_between_members_as_percent_of_their_mean_size": 63.6}}}, {"quantity": "the saddle's energy from the gas, in eV", "methods_and_checks": [{"for": ["Mo", "W"], "about": "Plane-wave PAW DFT on slabs in the DFT code, with no zero-point terms. A learned potential proposed the structures, r²SCAN+rVV10 converged them, and any other method is a single point on those. This sort of step missed our check against measurements. Against 4 measured apparent activation energies, of silanes with silica's OH and of water with Al–CH₃, with zero-point terms added, r²SCAN+rVV10 was off by 0.27 eV on average (31% of their mean size), and too low in 2. On the same structures the error was 0.26 eV (30%) in HSE06-D3(BJ), 0.28 eV (33%) in rev-vdW-DF2, 0.48 eV (56%) in RPBE. Of 5 differences over 0.3 eV between those cases, r²SCAN+rVV10 had the right sign in 3, and was off by 0.45 eV (55%) on average. One reference was measured in supercritical CO₂, and one is our slope through two measured rates. No barrier of a metal precursor, or on a nitride, was checked. As a rough test of energies, one molecule's ligand exchanges in r²SCAN+rVV10 released this share of a whole cycle's measured heat, which includes the film's condensation: 72% for Al₂O₃. RPBE has no dispersion term, so can put a state that dispersion binds, as it does a large adsorbed molecule, far too high. The methods' agreement is therefore also counted without it. A value “on a cluster” is a hybrid's on the slab, corrected to the named method on a cluster that is cut from it, and so isn't independent of that hybrid's."}, {"for": ["Ta"], "about": "Plane-wave PAW DFT on slabs in the DFT code, with no zero-point terms. A learned potential proposed the structures, r²SCAN+rVV10 converged them, and any other method is a single point on those. This sort of step missed our check against measurements. Against 4 measured apparent activation energies, of silanes with silica's OH and of water with Al–CH₃, with zero-point terms added, r²SCAN+rVV10 was off by 0.27 eV on average (31% of their mean size), and too low in 2. On the same structures the error was 0.26 eV (30%) in HSE06-D3(BJ), 0.28 eV (33%) in rev-vdW-DF2, 0.48 eV (56%) in RPBE. Of 5 differences over 0.3 eV between those cases, r²SCAN+rVV10 had the right sign in 3, and was off by 0.45 eV (55%) on average. One reference was measured in supercritical CO₂, and one is our slope through two measured rates. No barrier of a metal precursor, or on a nitride, was checked. As a rough test of energies, one molecule's ligand exchanges in r²SCAN+rVV10 released this share of a whole cycle's measured heat, which includes the film's condensation: 72% for Al₂O₃. RPBE has no dispersion term, so can put a state that dispersion binds, as it does a large adsorbed molecule, far too high. The methods' agreement is therefore also counted without it."}], "members": [{"member": "Mo", "note": "Its own record lists a doubt.", "r²SCAN+rVV10": -1.08, "HSE06-D3(BJ)": -1.29, "rev-vdW-DF2": -0.83, "RPBE": 0.6, "ωB97M-V on a cluster": -1.06}, {"member": "Ta", "note": "No path was found."}, {"member": "W", "note": "Its own record lists a doubt.", "r²SCAN+rVV10": -1.06, "HSE06-D3(BJ)": -1.34, "rev-vdW-DF2": -0.82, "RPBE": 0.62, "ωB97M-V on a cluster": -1.21}], "agreement": {"margin": 0.03, "all methods but RPBE and ωB97M-V on a cluster": {"on_each_member's_sign": {"agree": 2, "disagree": 0}, "on_each_pair's_order": {"agree": 0, "disagree": 0, "too_close_to_tell": 1}}, "all methods": {"on_each_member's_sign": {"agree": 0, "disagree": 2}, "on_each_pair's_order": {"agree": 0, "disagree": 0, "too_close_to_tell": 1}}, "HSE06-D3(BJ) against r²SCAN+rVV10": {"on_each_member's_sign": {"agree": 2, "disagree": 0}, "on_each_pair's_order": {"agree": 0, "disagree": 0, "too_close_to_tell": 1}, "mean_difference": -0.245, "mean_absolute_difference_as_percent_of_the_mean_size": 22.9, "mean_absolute_difference_in_changes_between_members_as_percent_of_their_mean_size": null}, "rev-vdW-DF2 against r²SCAN+rVV10": {"on_each_member's_sign": {"agree": 2, "disagree": 0}, "on_each_pair's_order": {"agree": 0, "disagree": 0, "too_close_to_tell": 1}, "mean_difference": 0.245, "mean_absolute_difference_as_percent_of_the_mean_size": 22.9, "mean_absolute_difference_in_changes_between_members_as_percent_of_their_mean_size": null}, "RPBE against r²SCAN+rVV10": {"on_each_member's_sign": {"agree": 0, "disagree": 2}, "on_each_pair's_order": {"agree": 0, "disagree": 0, "too_close_to_tell": 1}, "mean_difference": 1.68, "mean_absolute_difference_as_percent_of_the_mean_size": 157.0, "mean_absolute_difference_in_changes_between_members_as_percent_of_their_mean_size": null}, "ωB97M-V on a cluster against r²SCAN+rVV10": {"on_each_member's_sign": {"agree": 2, "disagree": 0}, "on_each_pair's_order": {"agree": 0, "disagree": 0, "too_close_to_tell": 1}, "mean_difference": -0.065, "mean_absolute_difference_as_percent_of_the_mean_size": 7.9, "mean_absolute_difference_in_changes_between_members_as_percent_of_their_mean_size": null}}}, {"quantity": "the adsorption energy, in eV", "methods_and_checks": [{"for": ["Mo", "W"], "about": "Plane-wave PAW DFT on slabs in the DFT code, with no zero-point terms. A learned potential proposed the structures, r²SCAN+rVV10 converged them, and any other method is a single point on those. This sort of step missed our check against measurements. Against 4 measured apparent activation energies, of silanes with silica's OH and of water with Al–CH₃, with zero-point terms added, r²SCAN+rVV10 was off by 0.27 eV on average (31% of their mean size), and too low in 2. On the same structures the error was 0.26 eV (30%) in HSE06-D3(BJ), 0.28 eV (33%) in rev-vdW-DF2, 0.48 eV (56%) in RPBE. Of 5 differences over 0.3 eV between those cases, r²SCAN+rVV10 had the right sign in 3, and was off by 0.45 eV (55%) on average. One reference was measured in supercritical CO₂, and one is our slope through two measured rates. No barrier of a metal precursor, or on a nitride, was checked. As a rough test of energies, one molecule's ligand exchanges in r²SCAN+rVV10 released this share of a whole cycle's measured heat, which includes the film's condensation: 72% for Al₂O₃. RPBE has no dispersion term, so can put a state that dispersion binds, as it does a large adsorbed molecule, far too high. The methods' agreement is therefore also counted without it. A value “on a cluster” is a hybrid's on the slab, corrected to the named method on a cluster that is cut from it, and so isn't independent of that hybrid's."}, {"for": ["Ta"], "about": "Plane-wave PAW DFT on slabs in the DFT code, with no zero-point terms. A learned potential proposed the structures, r²SCAN+rVV10 converged them, and any other method is a single point on those. This sort of step missed our check against measurements. Against 4 measured apparent activation energies, of silanes with silica's OH and of water with Al–CH₃, with zero-point terms added, r²SCAN+rVV10 was off by 0.27 eV on average (31% of their mean size), and too low in 2. On the same structures the error was 0.26 eV (30%) in HSE06-D3(BJ), 0.28 eV (33%) in rev-vdW-DF2, 0.48 eV (56%) in RPBE. Of 5 differences over 0.3 eV between those cases, r²SCAN+rVV10 had the right sign in 3, and was off by 0.45 eV (55%) on average. One reference was measured in supercritical CO₂, and one is our slope through two measured rates. No barrier of a metal precursor, or on a nitride, was checked. As a rough test of energies, one molecule's ligand exchanges in r²SCAN+rVV10 released this share of a whole cycle's measured heat, which includes the film's condensation: 72% for Al₂O₃. RPBE has no dispersion term, so can put a state that dispersion binds, as it does a large adsorbed molecule, far too high. The methods' agreement is therefore also counted without it."}], "members": [{"member": "Mo", "note": "Its own record lists a doubt.", "r²SCAN+rVV10": -1.5, "HSE06-D3(BJ)": -1.53, "rev-vdW-DF2": -1.31, "RPBE": -0.05, "ωB97M-V on a cluster": -1.45}, {"member": "Ta", "note": "Its own record lists a doubt.", "r²SCAN+rVV10": -1.56, "HSE06-D3(BJ)": -1.77, "rev-vdW-DF2": -1.34, "RPBE": -0.06, "ωB97M-V": -1.63}, {"member": "W", "note": "Its own record lists a doubt.", "r²SCAN+rVV10": -1.57, "HSE06-D3(BJ)": -1.79, "rev-vdW-DF2": -1.36, "RPBE": -0.04, "ωB97M-V on a cluster": -1.71}], "agreement": {"margin": 0.03, "all methods but RPBE and ωB97M-V on a cluster": {"on_each_member's_sign": {"agree": 3, "disagree": 0}, "on_each_pair's_order": {"agree": 1, "disagree": 0, "too_close_to_tell": 2}}, "all methods": {"on_each_member's_sign": {"agree": 3, "disagree": 0}, "on_each_pair's_order": {"agree": 0, "disagree": 0, "too_close_to_tell": 3}}, "HSE06-D3(BJ) against r²SCAN+rVV10": {"on_each_member's_sign": {"agree": 3, "disagree": 0}, "on_each_pair's_order": {"agree": 2, "disagree": 0, "too_close_to_tell": 1}, "mean_difference": -0.153, "mean_absolute_difference_as_percent_of_the_mean_size": 9.9, "mean_absolute_difference_in_changes_between_members_as_percent_of_their_mean_size": 271.4}, "rev-vdW-DF2 against r²SCAN+rVV10": {"on_each_member's_sign": {"agree": 3, "disagree": 0}, "on_each_pair's_order": {"agree": 1, "disagree": 0, "too_close_to_tell": 2}, "mean_difference": 0.207, "mean_absolute_difference_as_percent_of_the_mean_size": 13.4, "mean_absolute_difference_in_changes_between_members_as_percent_of_their_mean_size": 42.9}, "RPBE against r²SCAN+rVV10": {"on_each_member's_sign": {"agree": 3, "disagree": 0}, "on_each_pair's_order": {"agree": 0, "disagree": 0, "too_close_to_tell": 3}, "mean_difference": 1.49, "mean_absolute_difference_as_percent_of_the_mean_size": 96.8, "mean_absolute_difference_in_changes_between_members_as_percent_of_their_mean_size": 114.3}, "ωB97M-V on a cluster against r²SCAN+rVV10": {"on_each_member's_sign": {"agree": 2, "disagree": 0}, "on_each_pair's_order": {"agree": 1, "disagree": 0}, "mean_difference": -0.045, "mean_absolute_difference_as_percent_of_the_mean_size": 6.2, "mean_absolute_difference_in_changes_between_members_as_percent_of_their_mean_size": 271.4}}}, {"quantity": "the reaction energy, in eV", "methods_and_checks": [{"for": ["Mo", "W"], "about": "Plane-wave PAW DFT on slabs in the DFT code, with no zero-point terms. A learned potential proposed the structures, r²SCAN+rVV10 converged them, and any other method is a single point on those. This sort of step missed our check against measurements. Against 4 measured apparent activation energies, of silanes with silica's OH and of water with Al–CH₃, with zero-point terms added, r²SCAN+rVV10 was off by 0.27 eV on average (31% of their mean size), and too low in 2. On the same structures the error was 0.26 eV (30%) in HSE06-D3(BJ), 0.28 eV (33%) in rev-vdW-DF2, 0.48 eV (56%) in RPBE. Of 5 differences over 0.3 eV between those cases, r²SCAN+rVV10 had the right sign in 3, and was off by 0.45 eV (55%) on average. One reference was measured in supercritical CO₂, and one is our slope through two measured rates. No barrier of a metal precursor, or on a nitride, was checked. As a rough test of energies, one molecule's ligand exchanges in r²SCAN+rVV10 released this share of a whole cycle's measured heat, which includes the film's condensation: 72% for Al₂O₃. RPBE has no dispersion term, so can put a state that dispersion binds, as it does a large adsorbed molecule, far too high. The methods' agreement is therefore also counted without it. A value “on a cluster” is a hybrid's on the slab, corrected to the named method on a cluster that is cut from it, and so isn't independent of that hybrid's."}, {"for": ["Ta"], "about": "Plane-wave PAW DFT on slabs in the DFT code, with no zero-point terms. A learned potential proposed the structures, r²SCAN+rVV10 converged them, and any other method is a single point on those. This sort of step missed our check against measurements. Against 4 measured apparent activation energies, of silanes with silica's OH and of water with Al–CH₃, with zero-point terms added, r²SCAN+rVV10 was off by 0.27 eV on average (31% of their mean size), and too low in 2. On the same structures the error was 0.26 eV (30%) in HSE06-D3(BJ), 0.28 eV (33%) in rev-vdW-DF2, 0.48 eV (56%) in RPBE. Of 5 differences over 0.3 eV between those cases, r²SCAN+rVV10 had the right sign in 3, and was off by 0.45 eV (55%) on average. One reference was measured in supercritical CO₂, and one is our slope through two measured rates. No barrier of a metal precursor, or on a nitride, was checked. As a rough test of energies, one molecule's ligand exchanges in r²SCAN+rVV10 released this share of a whole cycle's measured heat, which includes the film's condensation: 72% for Al₂O₃. RPBE has no dispersion term, so can put a state that dispersion binds, as it does a large adsorbed molecule, far too high. The methods' agreement is therefore also counted without it."}], "members": [{"member": "Mo", "note": "Its own record lists a doubt.", "r²SCAN+rVV10": -1.8, "HSE06-D3(BJ)": -2.26, "rev-vdW-DF2": -1.6, "RPBE": -0.77, "ωB97M-V on a cluster": -2.34}, {"member": "Ta", "note": "Its own record lists a doubt.", "r²SCAN+rVV10": -0.95, "HSE06-D3(BJ)": -1.3, "rev-vdW-DF2": -0.84, "RPBE": 0.01, "ωB97M-V": -1.13}, {"member": "W", "note": "Its own record lists a doubt.", "r²SCAN+rVV10": -1.68, "HSE06-D3(BJ)": -2.11, "rev-vdW-DF2": -1.53, "RPBE": -0.67, "ωB97M-V on a cluster": -2.12}], "agreement": {"margin": 0.03, "all methods but RPBE and ωB97M-V on a cluster": {"on_each_member's_sign": {"agree": 3, "disagree": 0}, "on_each_pair's_order": {"agree": 3, "disagree": 0}}, "all methods": {"on_each_member's_sign": {"agree": 2, "disagree": 0, "too_close_to_tell": 1}, "on_each_pair's_order": {"agree": 3, "disagree": 0}}, "HSE06-D3(BJ) against r²SCAN+rVV10": {"on_each_member's_sign": {"agree": 3, "disagree": 0}, "on_each_pair's_order": {"agree": 3, "disagree": 0}, "mean_difference": -0.413, "mean_absolute_difference_as_percent_of_the_mean_size": 28.0, "mean_absolute_difference_in_changes_between_members_as_percent_of_their_mean_size": 12.9}, "rev-vdW-DF2 against r²SCAN+rVV10": {"on_each_member's_sign": {"agree": 3, "disagree": 0}, "on_each_pair's_order": {"agree": 3, "disagree": 0}, "mean_difference": 0.153, "mean_absolute_difference_as_percent_of_the_mean_size": 10.4, "mean_absolute_difference_in_changes_between_members_as_percent_of_their_mean_size": 10.6}, "RPBE against r²SCAN+rVV10": {"on_each_member's_sign": {"agree": 2, "disagree": 0, "too_close_to_tell": 1}, "on_each_pair's_order": {"agree": 3, "disagree": 0}, "mean_difference": 1.0, "mean_absolute_difference_as_percent_of_the_mean_size": 67.7, "mean_absolute_difference_in_changes_between_members_as_percent_of_their_mean_size": 8.2}, "ωB97M-V on a cluster against r²SCAN+rVV10": {"on_each_member's_sign": {"agree": 2, "disagree": 0}, "on_each_pair's_order": {"agree": 1, "disagree": 0}, "mean_difference": -0.49, "mean_absolute_difference_as_percent_of_the_mean_size": 28.2, "mean_absolute_difference_in_changes_between_members_as_percent_of_their_mean_size": 83.3}}}]}